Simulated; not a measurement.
{"formula": "Ta5NbRh2", "space_group": "P-4m2", "property": "orbital make-up of the electronic states", "method": {"name": "r²SCAN, with Löwdin's projections of the states", "program": "our DFT code", "known_error": "In our tests on 61 crystals, our DFT code and VASP agreed within 0.05 eV on a centre and 1 point on a share nine times in ten, but another choice of orbitals often changes a share by 10 to 60% of itself, and typically moves a centre by 0.1 eV, or by 0.3 for an early metal's d and 0.7 for a metal's p."}, "notes": ["Our DFT code projects the states on free atoms' orbitals, made orthogonal by Löwdin's method, and our own script averages over energy, so counts and shares are approximate.", "A shell's centre is the mean energy of the middle 80% of its filled states, over all its element's atoms, and its marks are the means around their 10% and 90% points. Its count includes its share of the bonds, so a formally empty shell has one too.", "Energies are from the Fermi level, and states are counted down to −12 eV, or −17 for Ta 5d and Nb 4d. A shell may have gaps between its marks, so its centre is a mean and needn't be a level. Weight in a distant band can pull a mark far out, and the centre too.", "Densities of states are of both spins, and are converged to about 5%, except beside narrow peaks and in dips. Those at the Fermi level are averaged over about 0.1 eV, so beside a steep edge they take in its tail.", "The rest of the states lies in shells that aren't named, such as most elements' outer s, or in no orbital, as between the atoms. Most metals' empty p shells aren't projected on, so their neighbours' counts and shares take in part of that weight.", "These states are calculated without spin–orbit coupling, which would split Ta 5d."], "structure": {"cell": {"a": 5.149, "c": 5.123}, "sites": [["Ta", "1a", 0, 0, 0], ["Ta", "4k", 0.2503, 0.5, 0.2496], ["Nb", "1d", 0, 0, 0.5], ["Rh", "2g", 0, 0.5, 0.7516]], "relaxed_in": "r²SCAN", "starting_structure": "a calculated one from the Open Quantum Materials Database"}, "values": {"filled_shells": {"Ta 5d": {"electrons_per_atom": 4.0, "centre_eV": -2.43, "lower_mark_eV": -4.7, "upper_mark_eV": -0.7}, "Nb 4d": {"electrons_per_atom": 4.3, "centre_eV": -2.41, "lower_mark_eV": -4.7, "upper_mark_eV": -0.7}, "Rh 4d": {"electrons_per_atom": 8.1, "centre_eV": -3.39, "lower_mark_eV": -4.8, "upper_mark_eV": -1.5}}, "states_at_the_fermi_level_per_eV_per_atom": 0.4, "mean_states_per_eV_per_atom_in_ranges_from_the_fermi_level": {"−1.5 to 0 eV": 0.83, "−0.3 to 0 eV": 0.44, "0 to 0.3 eV": 0.56, "0 to 1.5 eV": 0.91}, "shares_at_the_fermi_level_percent": {"Ta 5d": 57, "Rh 4d": 19, "Nb 4d": 14, "the rest": 10}, "states_at_the_fermi_level_per_eV_per_atom_of_its_element": {"Ta 5d": 0.36, "Nb 4d": 0.44, "Rh 4d": 0.3}}, "ground_state": {"method": "r²SCAN", "program": "our DFT code", "energy_above_hull_meV_per_atom": 0, "magnetic_order": "none"}, "notes_on_the_results": {"notes": ["Within 1.5 eV of the Fermi level the density of states, per eV and atom and averaged over about 0.1 eV, is highest (1.59) at +0.45 eV. It stays above half of that from +0.23 to +1.23 eV. Within 1.5 eV of the Fermi level it is lowest (0.40) at the Fermi level."]}, "run_times": {"this_property": ["Our DFT code, r²SCAN single point with density of states (8 atoms, 7×7×7 k-mesh, 13×13×13 k-mesh for the density of states): 28 s on 16 vCPUs (AMD EPYC)."]}}